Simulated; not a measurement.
{"formula": "C16H14F3N5O", "space_group": "P2_1", "property": "Bader charges", "method": {"name": "r²SCAN+rVV10, with Bader's analysis of the density", "program": "our DFT code", "known_error": "In our tests on over 100 crystals, our DFT code's and VASP's mean charges of an element differed by 0.01 e in the median, and by about 0.3 e at most, in perchlorates, where our DFT code's match a calculation with all the electrons."}, "notes": ["Sites are numbered by element in the order of the structure's list, and are given only where an element's atoms differ by 0.05 e or more.", "A Bader charge is not an oxidation state: in a salt it's usually smaller, and in an alloy it also counts how the atoms share the space.", "Our own script averages the atoms' charges, and gives any maximum of the density on a bond between two like atoms of a non-metal or metalloid to those atoms.", "The remaining notes are on the crystal's structure and ground state.", "In a crystal of molecules, the gap in r²SCAN+rVV10 was typically 35 to 45% narrower than by G₀W₀ in our tests."], "values": {"mean_charges_e": {"C": 0.44, "H": 0.12, "O": -1.18, "N": -1.1, "F": -0.69}, "charges_of_unlike_sites_e": {"C1": 1.05, "C2": 0.05, "C3": 0.46, "C4": 0.34, "C5": 0.48, "C6": 0.03, "C7": 1.04, "C8": 0.02, "C9": -0.01, "C10": 0.6, "C11": 0.63, "C12": 1.17, "C13": -0.04, "C14": 0.52, "C15": 0.04, "C16": 0.59, "H1": 0.12, "H2": 0.15, "H3": 0.07, "H4": 0.08, "H5": 0.1, "H6": 0.1, "H7": 0.02, "H8": 0.11, "H9": 0.11, "H10": 0.11, "H11": 0.07, "H12": 0.05, "H13": 0.02, "H14": 0.62, "N1": -0.9, "N2": -0.73, "N3": -1.27, "N4": -1.27, "N5": -1.31}, "mean_basin_volumes_Å3": {"C": 8.7, "H": 5.9, "O": 15.2, "N": 14.6, "F": 15.8}}, "structure": {"cell": {"a": 7.117, "b": 8.245, "c": 12.887, "beta": 101.24}, "sites": [["C", "2a", 0.0373, 0, 0.4941], ["C", "2a", 0.0896, 0.2028, 0.9127], ["C", "2a", 0.1036, 0.0544, 0.8647], ["C", "2a", 0.1375, 0.5866, 0.6861], ["C", "2a", 0.1612, 0.3358, 0.8677], ["C", "2a", 0.1817, 0.037, 0.7756], ["C", "2a", 0.2346, 0.8441, 0.4435], ["C", "2a", 0.246, 0.3268, 0.7794], ["C", "2a", 0.2536, 0.174, 0.7345], ["C", "2a", 0.3123, 0.4753, 0.7267], ["C", "2a", 0.332, 0.4848, 0.2493], ["C", "2a", 0.3427, 0.319, 0.3901], ["C", "2a", 0.366, 0.9655, 0.1431], ["C", "2a", 0.4075, 0.3612, 0.1977], ["C", "2a", 0.4659, 0.5734, 0.8047], ["C", "2a", 0.4549, 0.2138, 0.2484], ["H", "2a", 0.0238, 0.2156, 0.9811], ["H", "2a", 0.0483, 0.5683, 0.4606], ["H", "2a", 0.0735, 0.6289, 0.7516], ["H", "2a", 0.185, 0.9205, 0.7377], ["H", "2a", 0.1828, 0.6907, 0.6446], ["H", "2a", 0.3147, 0.1628, 0.6644], ["H", "2a", 0.2596, 0.0375, 0.0903], ["H", "2a", 0.2986, 0.602, 0.2117], ["H", "2a", 0.3478, 0.7572, 0.4437], ["H", "2a", 0.3158, 0.3006, 0.4693], ["H", "2a", 0.2967, 0.9113, 0.2032], ["H", "2a", 0.3974, 0.6232, 0.8665], ["H", "2a", 0.4163, 0.8703, 0.0963], ["H", "2a", 0.4675, 0.5082, 0.6211], ["O", "2a", 0.3866, 0.4195, 0.6393], ["N", "2a", -0.0088, 0.5029, 0.612], ["N", "2a", 0.1345, 0.902, 0.3542], ["N", "2a", 0.1811, 0.9011, 0.5324], ["N", "2a", 0.2975, 0.4634, 0.3464], ["N", "2a", 0.4198, 0.196, 0.3463], ["F", "2a", 0.0353, 0.9212, 0.9062], ["F", "2a", 0.1432, 0.4822, 0.9122], ["F", "2a", 0.4369, 0.3847, 0.0992]], "relaxed_in": "r²SCAN+rVV10", "starting_structure": "a measured one from the Crystallography Open Database"}, "ground_state": {"method": "r²SCAN+rVV10", "program": "our DFT code", "energy_above_hull_meV_per_atom": 327, "magnetic_order": "none"}, "notes_on_the_results": {"notes": ["The basins leave out 3% of the cell, where the density is under 0.001 electrons per bohr³.", "The remaining notes are on the crystal's structure and ground state.", "Its volume ends 8% smaller than in the measured structure from which it began. The calculation leaves out thermal and zero-point expansion."]}, "run_times": {"this_property": ["Our DFT code, r²SCAN+rVV10 single point with Bader charges (78 atoms, 60 k-points): 65 s on 16 vCPUs (Intel Xeon)."]}}